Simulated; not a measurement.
{"material": "amorphous SiO₂/largely crystalline HfO₂ with an oxide layer of 50% Al and 50% Ce, at 10.9×10¹⁴ cations/cm²", "family": "thinner and thicker dipole layers between amorphous silica and largely crystalline hafnia", "design": {"dopant": "Al", "codopant": "Ce", "share": 50, "cations": 12}, "added_cations_1e14_per_cm2": {"Al": 5.44, "Ce": 5.44}, "method": "Learned potentials made this structure. NEP89 quenched the two films, and PET-MAD relaxed them, and then, with every mass set to 25 u, melted the middle of the stack at 5000 K, held it at 3200 K for 4.5 ps, cooled it to 1400 K in 9 ps and then to 100 K, and relaxed it. r²SCAN at 500 eV (PAW, Γ point, dipole correction) then relaxed it for up to 12 steps, towards 0.12 eV/Å. Atoms tagged 0 stayed where the potentials put them, and those tagged 2 moved as one body. The undoped stacks' and crystalline oxides' values were calculated beforehand in the DFT code, with the same PAW files. A threshold shift is the vacuum step of a blank, which is the same stack with a layer of HfO₂, less this stack's. The blank's layer has as many cations as this one. What HSE06 adds to the blank is taken from a blank with eight. No cell was tested for whether bonds still join the silica to the hafnia.", "check_against_measurements": "At this dose the method failed its check. With La, Al and Y, mean shifts from the blank were 0.37 V off, where predicting no shift gives 0.29, though the three came out in the measured order. From the stack with no layer, which wasn't the check's zero, they were 0.20 V off. The measured values were interpolated or scaled from other doses, and the other elements and quantities are unchecked at this one. Measured with Al alone, in other stacks: +40 mV for each 10¹⁴/cm² (Suarez-Segovia et al., IEEE Electron Device Letters), and +0.12 V for 0.56 nm of its oxide (Zheng et al., IEEE Transactions on Electron Devices, 2022). No measured shift was compared for Ce.", "limits": "There is no silicon channel, gate metal or fixed charge, and the layer was put at the interface by hand. The potentials have no explicit long-range electrostatics. PET-MAD's energies favour large dipoles more than r²SCAN's do, so it probably exaggerates differences between layers. The slab's free faces can set its gap. The melt's height is fixed by an assumed volume for each oxide, which the added thickness mostly repeats.", "note": "This is one small glass. Its step scatters from glass to glass by 0.6 to 1.2 V, depending on the layer, so only the mean of many is a prediction. A state's shares are as the DFT code divides it among the atoms, and another division would give other shares.", "zero_of_the_shifts": "The blank only adds HfO₂ to HfO₂, which should shift nothing, yet its vacuum step lies 0.41 ± 0.05 V from that of the stack with no layer, for an unknown cause. So the zero of these shifts is unsure by about that much, and those from the blank were mostly more negative than the measured ones.", "threshold_shift_of_all_cells_V": {"mean": -0.475, "standard_error": 0.065, "cells": 122, "mean_from_the_stack_with_no_layer": -0.058}, "r2SCAN": {"vacuum_step_hafnia_less_silica_eV": -0.77, "slab_gap_eV": 1.503, "highest_filled_state_shares": {"O": 0.95, "Si": 0.0, "Hf": 0.04, "Al": 0.0, "Ce": 0.0}, "lowest_empty_state_shares": {"O": 0.03, "Si": 0.0, "Hf": 0.0, "Al": 0.0, "Ce": 0.96}, "threshold_shift_V": -0.341, "largest_force_left_eV_per_angstrom": 0.088, "dopants": {"Al": {"effective_coordination_number": 4.38, "oxygen_bond_angstrom": 1.805, "share_of_its_oxygens_on_Si": 0.36, "share_of_its_oxygens_on_Hf": 0.36}, "Ce": {"effective_coordination_number": 4.82, "oxygen_bond_angstrom": 2.207, "share_of_its_oxygens_on_Si": 0.24, "share_of_its_oxygens_on_Hf": 0.48}}, "Si_O_Si_bridges": 40, "oxygens_on_one_Si": 16, "O_O_bonds": 0}, "structure_from_the_learned_potentials": {"cell_angstrom": [10.5, 10.5, 30.0], "elements": "O O O Si O Si Si Si O O O O O O Si O Si Si O O O O O O Si O Si O O Si Si Si O Si O O O Si Si O O O O O O O O Si O O O Si O Si O O O O O O Si O Si O Si O Si O Si O Si O O O O O O O Hf O O O O O O Hf Hf Hf O Hf O Hf O O Hf O O O O O O O O O O Hf O O Hf O O O O Hf O Hf Hf O O O O Hf O Hf O O Hf O O O Hf Hf O O Hf Hf Hf Hf O Hf Hf O O Hf Al Ce O Ce Ce O O O O O Al O O O Al O Ce Al O Ce O O O Al O O O O O Ce Al O O", "tags": "101000111111111001111000110001010101111100111011101011100000001001110000112112112122122211111222121211211222112211112222212112211111212222212221111111111111111111111111111111111", "positions_angstrom": [[6.38, 7.575, 11.128], [4.009, 0.845, 5.658], [1.487, 1.994, 12.111], [4.506, 9.771, 5.773], [3.148, 3.468, 6.125], [2.521, 4.906, 6.722], [3.186, 5.022, 9.684], [9.14, 2.949, 9.175], [5.285, 9.466, 12.471], [10.284, 3.67, 15.098], [9.534, 2.456, 12.807], [9.28, 8.636, 10.129], [1.941, 5.732, 10.391], [4.548, 5.368, 14.28], [4.736, 6.87, 14.91], [4.399, 2.02, 8.018], [7.486, 9.611, 5.964], [4.13, 2.291, 9.621], [3.93, 2.399, 12.854], [3.575, 1.096, 10.565], [7.563, 9.952, 11.652], [7.993, 0.663, 5.823], [10.472, 0.589, 6.207], [8.596, 8.468, 5.55], [6.184, 9.193, 11.188], [6.888, 5.269, 9.999], [9.773, 7.464, 6.106], [3.448, 8.718, 5.062], [9.188, 4.302, 8.235], [2.974, 1.314, 12.102], [3.411, 1.947, 6.72], [10.083, 7.228, 13.214], [0.634, 7.739, 5.216], [10.467, 1.888, 11.599], [2.069, 1.305, 7.379], [2.794, 10.418, 12.836], [3.207, 7.912, 11.474], [9.121, 9.513, 11.485], [0.626, 4.05, 16.451], [8.004, 3.028, 10.301], [2.666, 6.396, 6.014], [0.243, 10.16, 8.603], [0.796, 7.227, 12.176], [3.019, 3.442, 9.892], [10.413, 2.598, 10.124], [9.349, 5.873, 6.033], [5.8, 9.786, 9.734], [1.857, 7.251, 10.974], [1.289, 8.074, 9.704], [8.902, 1.745, 8.101], [5.51, 2.889, 10.172], [9.834, 4.478, 6.747], [1.642, 2.779, 16.509], [6.678, 3.824, 10.741], [10.076, 0.293, 11.473], [1.863, 9.152, 6.902], [10.144, 7.732, 7.683], [6.03, 9.548, 5.191], [9.42, 3.087, 5.941], [0.948, 4.583, 6.895], [9.185, 1.55, 6.501], [3.348, 5.159, 8.079], [5.847, 6.501, 10.036], [7.209, 9.273, 7.527], [2.166, 7.961, 5.787], [6.521, 3.98, 12.36], [10.467, 8.617, 9.008], [5.883, 2.827, 19.291], [1.078, 0.036, 7.263], [4.611, 9.432, 7.37], [5.838, 8.989, 8.325], [5.655, 7.423, 8.713], [7.945, 5.341, 15.747], [3.259, 6.326, 19.092], [1.723, 4.343, 24.886], [0.632, 0.791, 21.26], [0.671, 9.578, 19.265], [4.162, 0.834, 24.936], [9.852, 0.931, 19.553], [0.549, 6.103, 19.393], [1.758, 2.597, 22.929], [6.308, 7.328, 14.726], [1.722, 0.843, 24.882], [6.975, 7.838, 24.887], [3.468, 0.87, 17.32], [5.6, 4.338, 23.413], [0.351, 4.34, 23.41], [8.268, 6.086, 24.51], [0.633, 4.343, 21.273], [7.248, 2.627, 20.8], [5.753, 0.234, 14.902], [1.937, 6.119, 20.824], [9.783, 7.564, 17.391], [4.165, 4.336, 24.937], [5.599, 0.836, 23.414], [9.412, 0.839, 24.938], [5.835, 6.156, 19.204], [1.76, 9.588, 22.928], [8.414, 0.804, 21.039], [9.415, 4.338, 24.936], [3.146, 0.807, 20.875], [0.61, 7.874, 21.235], [9.731, 2.591, 23.12], [8.556, 9.711, 19.022], [10.043, 4.258, 17.581], [8.266, 9.586, 24.512], [9.736, 9.591, 23.123], [4.483, 2.586, 23.123], [7.294, 9.609, 20.785], [8.648, 2.583, 19.32], [7.01, 6.089, 22.927], [9.734, 6.089, 23.117], [3.313, 9.363, 19.119], [4.589, 7.823, 19.73], [8.37, 4.384, 21.05], [9.844, 4.301, 19.564], [8.265, 2.588, 24.513], [4.484, 9.585, 23.12], [7.011, 9.583, 22.93], [6.974, 4.34, 24.883], [1.724, 7.837, 24.88], [2.012, 9.585, 20.841], [1.761, 6.085, 22.924], [5.084, 3.517, 13.946], [3.163, 7.831, 21.164], [4.485, 6.086, 23.12], [0.349, 0.842, 23.413], [5.869, 7.786, 21.312], [7.512, 8.84, 16.565], [5.84, 4.426, 21.254], [9.838, 7.789, 19.444], [2.053, 2.567, 20.788], [9.416, 7.836, 24.933], [2.061, 7.739, 16.987], [0.352, 7.837, 23.408], [5.603, 7.836, 23.413], [3.016, 6.085, 24.509], [3.014, 2.588, 24.512], [4.164, 7.835, 24.937], [7.218, 6.067, 20.792], [3.016, 9.585, 24.511], [7.008, 2.587, 22.93], [6.972, 0.837, 24.883], [4.544, 4.382, 19.449], [6.11, 1.642, 15.905], [7.426, 6.752, 16.989], [4.61, 2.643, 15.794], [8.47, 4.187, 13.866], [10.361, 1.294, 15.105], [8.388, 7.867, 20.908], [4.563, 6.788, 16.535], [0.033, 7.301, 14.728], [3.753, 7.969, 14.283], [9.115, 5.962, 12.942], [8.209, 10.374, 17.24], [8.484, 6.078, 19.122], [6.788, 0.982, 17.372], [1.484, 5.463, 16.381], [3.631, 8.915, 12.832], [3.353, 2.644, 19.073], [4.768, 0.815, 19.187], [0.565, 7.037, 16.328], [0.657, 2.564, 19.391], [7.025, 9.365, 14.332], [3.748, 4.452, 17.501], [4.483, 5.702, 10.364], [5.908, 9.358, 19.295], [3.317, 2.732, 17.096], [5.918, 0.837, 21.189], [1.243, 10.361, 15.326], [8.525, 0.307, 15.232], [3.133, 4.395, 20.897], [9.267, 8.639, 12.869], [1.899, 9.882, 17.274], [3.063, 6.113, 17.268], [9.911, 0.655, 17.383], [6.872, 2.837, 14.752]]}, "structure_after_r2SCAN": {"cell_angstrom": [10.5, 10.5, 30.0], "elements": "O O O Si O Si Si Si O O O O O O Si O Si Si O O O O O O Si O Si O O Si Si Si O Si O O O Si Si O O O O O O O O Si O O O Si O Si O O O O O O Si O Si O Si O Si O Si O Si O O O O O O O Hf O O O O O O Hf Hf Hf O Hf O Hf O O Hf O O O O O O O O O O Hf O O Hf O O O O Hf O Hf Hf O O O O Hf O Hf O O Hf O O O Hf Hf O O Hf Hf Hf Hf O Hf Hf O O Hf Al Ce O Ce Ce O O O O O Al O O O Al O Ce Al O Ce O O O Al O O O O O Ce Al O O", "tags": "101000111111111001111000110001010101111100111011101011100000001001110000112112112122122211111222121211211222112211112222212112211111212222212221111111111111111111111111111111111", "positions_angstrom": [[6.448, 7.597, 11.111], [4.009, 0.845, 5.658], [1.575, 1.984, 12.068], [4.506, 9.771, 5.773], [3.148, 3.468, 6.125], [2.521, 4.906, 6.722], [3.232, 5.031, 9.688], [9.179, 2.945, 9.166], [5.399, 9.535, 12.436], [10.47, 3.704, 14.952], [9.631, 2.409, 12.764], [9.375, 8.57, 10.136], [2.013, 5.77, 10.415], [4.725, 5.377, 14.229], [4.94, 6.888, 14.817], [4.399, 2.02, 8.018], [7.486, 9.611, 5.964], [4.182, 2.309, 9.615], [4.01, 2.409, 12.837], [3.67, 1.098, 10.559], [7.666, 9.967, 11.576], [7.993, 0.663, 5.823], [10.472, 0.589, 6.207], [8.596, 8.468, 5.55], [6.271, 9.22, 11.149], [6.952, 5.297, 9.952], [9.773, 7.464, 6.106], [3.448, 8.718, 5.062], [9.188, 4.302, 8.235], [3.066, 1.315, 12.087], [3.411, 1.947, 6.72], [10.204, 7.241, 13.126], [0.634, 7.739, 5.216], [10.561, 1.855, 11.55], [2.069, 1.305, 7.379], [2.889, 10.42, 12.823], [3.354, 7.977, 11.363], [9.214, 9.497, 11.448], [0.828, 4.11, 16.29], [8.074, 3.047, 10.319], [2.666, 6.396, 6.014], [0.243, 10.16, 8.603], [0.96, 7.4, 12.15], [3.071, 3.453, 9.914], [10.473, 2.573, 10.084], [9.349, 5.873, 6.033], [5.832, 9.808, 9.717], [1.982, 7.32, 10.915], [1.398, 8.085, 9.618], [8.902, 1.745, 8.101], [5.579, 2.918, 10.117], [9.834, 4.478, 6.747], [1.838, 2.838, 16.38], [6.738, 3.855, 10.693], [10.195, 0.255, 11.434], [1.863, 9.152, 6.902], [10.144, 7.732, 7.683], [6.03, 9.548, 5.191], [9.42, 3.087, 5.941], [0.948, 4.583, 6.895], [9.185, 1.55, 6.501], [3.348, 5.159, 8.079], [5.894, 6.514, 10.03], [7.209, 9.273, 7.527], [2.166, 7.961, 5.787], [6.599, 4.03, 12.309], [10.531, 8.604, 8.989], [6.126, 2.92, 19.144], [1.078, 0.036, 7.263], [4.611, 9.432, 7.37], [5.838, 8.989, 8.325], [5.655, 7.423, 8.713], [8.127, 5.341, 15.598], [3.488, 6.41, 18.958], [1.985, 4.443, 24.73], [0.884, 0.886, 21.097], [0.912, 9.684, 19.094], [4.424, 0.934, 24.78], [10.084, 1.025, 19.405], [0.791, 6.196, 19.239], [2.02, 2.696, 22.774], [6.508, 7.339, 14.605], [1.984, 0.942, 24.727], [7.237, 7.937, 24.731], [3.662, 0.944, 17.186], [5.862, 4.437, 23.257], [0.613, 4.439, 23.255], [8.53, 6.186, 24.355], [0.89, 4.432, 21.107], [7.494, 2.72, 20.646], [5.841, 0.25, 14.863], [2.187, 6.205, 20.672], [9.993, 7.653, 17.266], [4.427, 4.436, 24.781], [5.861, 0.935, 23.258], [9.674, 0.938, 24.783], [6.084, 6.245, 19.032], [2.022, 9.687, 22.773], [8.668, 0.889, 20.883], [9.677, 4.438, 24.78], [3.396, 0.885, 20.704], [0.864, 7.975, 21.066], [9.993, 2.69, 22.965], [8.787, 9.782, 18.873], [10.252, 4.364, 17.421], [8.528, 9.685, 24.356], [9.998, 9.691, 22.967], [4.745, 2.685, 22.967], [7.533, 9.695, 20.641], [8.889, 2.679, 19.17], [7.272, 6.188, 22.772], [9.996, 6.188, 22.961], [3.551, 9.431, 18.945], [4.83, 7.905, 19.58], [8.624, 4.484, 20.894], [10.094, 4.391, 19.419], [8.527, 2.687, 24.358], [4.746, 9.684, 22.965], [7.273, 9.682, 22.774], [7.236, 4.44, 24.728], [1.986, 7.936, 24.724], [2.258, 9.673, 20.686], [2.022, 6.184, 22.768], [5.216, 3.526, 13.872], [3.418, 7.929, 21.019], [4.747, 6.185, 22.964], [0.61, 0.941, 23.257], [6.118, 7.87, 21.152], [7.683, 8.872, 16.461], [6.088, 4.531, 21.092], [10.086, 7.893, 19.318], [2.295, 2.65, 20.635], [9.678, 7.936, 24.777], [2.259, 7.775, 16.852], [0.613, 7.937, 23.252], [5.865, 7.935, 23.258], [3.277, 6.185, 24.353], [3.276, 2.687, 24.356], [4.426, 7.935, 24.781], [7.46, 6.158, 20.645], [3.278, 9.684, 24.355], [7.27, 2.686, 22.775], [7.233, 0.936, 24.728], [4.79, 4.462, 19.31], [6.3, 1.667, 15.803], [7.695, 6.788, 16.896], [4.827, 2.704, 15.736], [8.604, 4.222, 13.753], [10.493, 1.339, 15.035], [8.639, 7.956, 20.765], [4.776, 6.872, 16.441], [0.108, 7.259, 14.652], [3.937, 7.957, 14.172], [9.308, 5.951, 12.75], [8.384, 10.42, 17.117], [8.722, 6.176, 18.972], [6.967, 1.023, 17.28], [1.697, 5.512, 16.207], [3.755, 8.938, 12.76], [3.597, 2.724, 18.926], [5.015, 0.889, 19.04], [0.757, 7.07, 16.216], [0.905, 2.651, 19.226], [7.136, 9.412, 14.245], [3.942, 4.532, 17.371], [4.548, 5.685, 10.364], [6.148, 9.433, 19.15], [3.508, 2.809, 16.999], [6.174, 0.927, 21.023], [1.372, 10.385, 15.242], [8.63, 0.357, 15.144], [3.386, 4.479, 20.748], [9.327, 8.633, 12.84], [2.184, 9.919, 17.138], [3.269, 6.177, 17.14], [10.06, 0.768, 17.232], [7.044, 2.827, 14.62]]}, "run_times": ["melt and quench of 2 cells with the learned potential PET-MAD, 64 runs (177 atoms): 2,208 to 4,843 s each on 4 vCPUs (AMD EPYC, Intel Xeon).", "r²SCAN relaxation, 127 runs (177 atoms): 506 to 12,526 s each on 16 vCPUs (AMD EPYC, Intel Xeon).", "HSE06 single point, 4 runs (177 atoms): 598 to 713 s each on 16 vCPUs (AMD EPYC).", "r²SCAN relaxation, with no result as it passed its time limit: 21,604 s on 16 vCPUs (AMD EPYC)."]}